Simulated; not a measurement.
{"material": "amorphous Si₁O₁.₇₁N₀.₁₉ on Si", "family": "amorphous insulators on silicon, germanium and other cubic channels", "design": {"channel": "Si", "host": "Si", "guest": null, "share": 0.4, "nitrogen": 0.1}, "what": "one periodic stack of amorphous Si₁O₁.₇₁N₀.₁₉ and Si(001), with two interfaces", "formula": "N10O91Si133", "method": "A stack is periodic, with two abrupt interfaces on Si(001), and has no native oxide, interlayer, hydrogen or fixed charge. The insulator has just enough extra anions to take the electrons of the faces' cut bonds. The insulator was melted and quenched between the faces by the learned potential PET-MAD, with every mass set to 25 u, under restraints that keep the channel whole, its back bonds free of anions, the anions apart and the film unpolarised. Then r²SCAN relaxed it for up to about eight steps at one k-point, with the channel's inner planes held, and lined up the two sides by the potentials at their atoms. The insulator's edges are medians over 6 cells of the glass alone, which PET-MAD quenched and r²SCAN relaxed. They are from PBE0 with 1/ε∞ of exact exchange, in one snapshot of PET-MAD's zero-point and 300 K vibrations. The channel's edges are HSE06's at r²SCAN's lattice, with the valence edge raised as spin–orbit coupling raises r²SCAN's. The code is our DFT code, but for the channel's lattice and spin–orbit shift and the glass's ε∞, which are VASP's.", "check_against_measurements": {"summary": "This method failed its check, against internal photoemission from one group on 12 channels and photoemission from seven groups on silicon. Between channels, a change in the insulator's conduction edge over the channel's valence edge was 0.68 eV off (root mean square), where 0.5 was allowed and predicting no change gives 0.70. A change of insulator was 0.69 eV off for electrons, against 0.64, and 0.87 for holes, against 0.92. Without silica, both were about twice as far off as predicting no change. Against internal photoemission, the conduction edges of insulators other than silica lay 0.5 eV too low on silicon, on average, and 0.5 eV too high on germanium. Barriers for holes were 0.7 eV too high on average, and Al₂O₃'s and HfO₂'s on silicon 0.9 to 2.3 eV too high. Nine of the alloy channels weren't compared, SiGe among them. The channel's gap, which the barrier for electrons subtracts, is unchecked, as are the density, the permittivity and the bonds.", "properties": {}}, "caveats": ["The potential feels no long-range field, and it sets where the ions near the interface end up, and so the interface's dipole. Melting eight pairs again in r²SCAN moved their mean barriers by up to 0.7 eV, and the standard errors leave that out.", "A stack has a gap if r²SCAN gives it over 0.3 eV at its one k-point. The others are averaged in, and the mean is unsound if they are the majority.", "By our own rule, a cell is partly crystallised if its cations' strongest Bragg peak is over half a perfect crystal's. Glassy ones have 0.15 to 0.4 of it, and some lie between.", "The hybrid's gaps of these glasses can miss those of real films by about 2 eV either way. Silica's is 9.9 eV against a measured 8.9 (Afanas'ev and Stesmans, 2000)."], "against_photoemission": "This very pair wasn't compared. In the check's SiO₂ on Si, the insulator's conduction edge over the channel's valence edge is 0.11 eV below the median of 3 series of measurements (whose values span 0.2 eV), and the barrier for holes is 1.13 eV above the median of 5 series of measurements (whose values span 0.5 eV). Nitrogen moves the valence edge, and this design may miss by another amount.", "this_stack": {"electron_barrier_ev": 1.72, "hole_barrier_ev": 5.71, "r2scan_gap_at_one_k_point_ev": 0.543}, "mean_of_all_stacks": {"electron_barrier_ev": 2.568, "hole_barrier_ev": 4.861, "percent_with_a_gap": 100.0}, "partly_crystallised": false, "strongest_bragg_peak_of_the_cations": 0.232, "mean_atom_of_the_channel_faces": {"bonds_to_insulator_anions": 2.0, "bonds_to_insulator_cations": 0.062, "bonds_along_the_face": 0.0, "share_with_under_four_bonds": 0.062}, "largest_force_left_ev_angstrom": 0.11, "quench_ps": 13.8, "structure_from_learned_potential": {"lattice_angstrom": [[10.88, 0.0, 0.0], [0.0, 10.88, 0.0], [0.0, 0.0, 31.204]], "sites_fractional": [["Si", 0.9594, 0.966, 0.422], ["Si", 0.271, 0.2613, 0.4412], ["Si", 0.0129, 0.5121, 0.435], ["Si", 0.2275, 0.7184, 0.442], ["Si", 0.5135, 0.9988, 0.4363], ["Si", 0.6945, 0.2265, 0.4372], ["Si", 0.4798, 0.4657, 0.4342], ["Si", 0.7524, 0.7761, 0.4374], ["Si", 0.1251, 0.3674, 0.3953], ["Si", 0.3689, 0.1128, 0.3963], ["Si", 0.1287, 0.8659, 0.3947], ["Si", 0.3744, 0.6228, 0.3963], ["Si", 0.6166, 0.3675, 0.3878], ["Si", 0.8613, 0.1363, 0.3955], ["Si", 0.6225, 0.8743, 0.3886], ["Si", 0.8636, 0.6229, 0.3962], ["Si", 0.9981, 0.2487, 0.3506], ["Si", 0.2455, 0.997, 0.3499], ["Si", 0.9937, 0.7448, 0.3504], ["Si", 0.249, 0.4975, 0.3506], ["Si", 0.4895, 0.2392, 0.3484], ["Si", 0.7498, 0.0014, 0.3483], ["Si", 0.4959, 0.7451, 0.3493], ["Si", 0.7471, 0.4989, 0.3492], ["Si", 0.125, 0.125, 0.3051], ["Si", 0.375, 0.375, 0.3051], ["Si", 0.125, 0.625, 0.3051], ["Si", 0.375, 0.875, 0.3051], ["Si", 0.625, 0.125, 0.3051], ["Si", 0.875, 0.375, 0.3051], ["Si", 0.625, 0.625, 0.3051], ["Si", 0.875, 0.875, 0.3051], ["Si", 0.0, 0.0, 0.2615], ["Si", 0.25, 0.25, 0.2615], ["Si", 0.0, 0.5, 0.2615], ["Si", 0.25, 0.75, 0.2615], ["Si", 0.5, 0.0, 0.2615], ["Si", 0.75, 0.25, 0.2615], ["Si", 0.5, 0.5, 0.2615], ["Si", 0.75, 0.75, 0.2615], ["Si", 0.125, 0.375, 0.2179], ["Si", 0.375, 0.125, 0.2179], ["Si", 0.125, 0.875, 0.2179], ["Si", 0.375, 0.625, 0.2179], ["Si", 0.625, 0.375, 0.2179], ["Si", 0.875, 0.125, 0.2179], ["Si", 0.625, 0.875, 0.2179], ["Si", 0.875, 0.625, 0.2179], ["Si", 0.0, 0.25, 0.1743], ["Si", 0.25, 0.0, 0.1743], ["Si", 0.0, 0.75, 0.1743], ["Si", 0.25, 0.5, 0.1743], ["Si", 0.5, 0.25, 0.1743], ["Si", 0.75, 0.0, 0.1743], ["Si", 0.5, 0.75, 0.1743], ["Si", 0.75, 0.5, 0.1743], ["Si", 0.125, 0.125, 0.1307], ["Si", 0.375, 0.375, 0.1307], ["Si", 0.125, 0.625, 0.1307], ["Si", 0.375, 0.875, 0.1307], ["Si", 0.625, 0.125, 0.1307], ["Si", 0.875, 0.375, 0.1307], ["Si", 0.625, 0.625, 0.1307], ["Si", 0.875, 0.875, 0.1307], ["Si", 0.0034, 0.0007, 0.0855], ["Si", 0.2459, 0.2519, 0.0873], ["Si", 0.9981, 0.5019, 0.0877], ["Si", 0.245, 0.7541, 0.0862], ["Si", 0.4894, 0.0104, 0.0877], ["Si", 0.7463, 0.2575, 0.0848], ["Si", 0.4999, 0.501, 0.0886], ["Si", 0.7505, 0.7517, 0.0911], ["Si", 0.1118, 0.3683, 0.0464], ["Si", 0.3686, 0.1329, 0.0401], ["Si", 0.1214, 0.8704, 0.0378], ["Si", 0.3758, 0.6286, 0.0471], ["Si", 0.6143, 0.3814, 0.0405], ["Si", 0.8858, 0.1398, 0.0439], ["Si", 0.618, 0.8759, 0.053], ["Si", 0.8767, 0.6364, 0.0463], ["Si", 0.9895, 0.1792, 0.9768], ["Si", 0.2267, 0.0187, 0.9979], ["Si", 0.9624, 0.7748, 0.9936], ["Si", 0.2554, 0.486, 0.0109], ["Si", 0.4587, 0.2871, 0.9955], ["Si", 0.762, 0.9849, 0.0162], ["Si", 0.5201, 0.7409, 0.0071], ["Si", 0.7238, 0.5432, 0.0074], ["O", 0.2129, 0.0008, 0.8692], ["Si", 0.3764, 0.1554, 0.6179], ["Si", 0.096, 0.4575, 0.7704], ["Si", 0.257, 0.7104, 0.5383], ["O", 0.4507, 0.3851, 0.8275], ["O", 0.0168, 0.3357, 0.7819], ["O", 0.6981, 0.1305, 0.8984], ["Si", 0.1769, 0.6186, 0.6962], ["Si", 0.6383, 0.4008, 0.5086], ["O", 0.4381, 0.9897, 0.898], ["O", 0.9172, 0.8067, 0.7831], ["O", 0.6728, 0.09, 0.7514], ["O", 0.7204, 0.3036, 0.4814], ["O", 0.0959, 0.275, 0.5555], ["Si", 0.42, 0.642, 0.8749], ["Si", 0.8192, 0.3376, 0.6489], ["Si", 0.4352, 0.912, 0.6534], ["O", 0.0592, 0.0984, 0.8127], ["O", 0.9167, 0.0944, 0.9405], ["Si", 0.4869, 0.7079, 0.5854], ["O", 0.0394, 0.2503, 0.6915], ["O", 0.2381, 0.219, 0.4901], ["Si", 0.9849, 0.2311, 0.8173], ["N", 0.1433, 0.736, 0.6603], ["N", 0.0327, 0.9333, 0.6083], ["N", 0.0, 0.3221, 0.9534], ["Si", 0.2859, 0.4654, 0.9344], ["O", 0.3715, 0.6421, 0.561], ["Si", 0.3058, 0.085, 0.707], ["Si", 0.3639, 0.4777, 0.8015], ["O", 0.4154, 0.4684, 0.7532], ["Si", 0.8998, 0.8118, 0.8969], ["O", 0.5729, 0.5958, 0.6009], ["Si", 0.1758, 0.8477, 0.6973], ["O", 0.7945, 0.9095, 0.9094], ["Si", 0.4474, 0.5577, 0.714], ["Si", 0.8856, 0.5013, 0.5198], ["O", 0.756, 0.3049, 0.9495], ["O", 0.0254, 0.5814, 0.7883], ["O", 0.116, 0.618, 0.4474], ["O", 0.375, 0.6109, 0.8261], ["O", 0.9985, 0.699, 0.5916], ["O", 0.526, 0.4944, 0.6777], ["N", 0.6899, 0.3885, 0.6254], ["Si", 0.5945, 0.3624, 0.8372], ["O", 0.9237, 0.4524, 0.8965], ["O", 0.2094, 0.5603, 0.9664], ["Si", 0.1008, 0.968, 0.8392], ["O", 0.9505, 0.4448, 0.4772], ["N", 0.6893, 0.9855, 0.5209], ["O", 0.1092, 0.4064, 0.6291], ["Si", 0.8916, 0.9397, 0.6335], ["O", 0.9087, 0.0716, 0.5497], ["O", 0.1335, 0.6301, 0.5315], ["Si", 0.5525, 0.0202, 0.7315], ["N", 0.5875, 0.1264, 0.4461], ["Si", 0.6044, 0.7755, 0.7529], ["O", 0.5682, 0.6686, 0.8735], ["O", 0.3942, 0.5291, 0.9065], ["Si", 0.3951, 0.8726, 0.9268], ["O", 0.9642, 0.7549, 0.9395], ["O", 0.3536, 0.763, 0.8948], ["Si", 0.0233, 0.9794, 0.5544], ["O", 0.7185, 0.7961, 0.7218], ["O", 0.5615, 0.343, 0.5483], ["O", 0.7433, 0.4841, 0.5298], ["Si", 0.6409, 0.2506, 0.9227], ["O", 0.2791, 0.9616, 0.9483], ["O", 0.9975, 0.8896, 0.8654], ["O", 0.3229, 0.6115, 0.6939], ["O", 0.2981, 0.2064, 0.9109], ["O", 0.6246, 0.2281, 0.8158], ["O", 0.5511, 0.4884, 0.4797], ["Si", 0.7605, 0.0453, 0.5608], ["O", 0.5522, 0.9578, 0.6837], ["O", 0.7259, 0.615, 0.6657], ["O", 0.5352, 0.9013, 0.764], ["O", 0.8428, 0.1956, 0.8141], ["O", 0.3675, 0.3739, 0.4477], ["O", 0.704, 0.1726, 0.582], ["Si", 0.8018, 0.8302, 0.8151], ["O", 0.1438, 0.7221, 0.7374], ["N", 0.3478, 0.3888, 0.9783], ["O", 0.2809, 0.7595, 0.4895], ["O", 0.2175, 0.8064, 0.5772], ["Si", 0.7805, 0.0436, 0.9297], ["O", 0.9498, 0.1005, 0.7462], ["O", 0.3069, 0.1895, 0.5743], ["O", 0.4954, 0.2419, 0.6215], ["Si", 0.1019, 0.7915, 0.6107], ["O", 0.8699, 0.8718, 0.4465], ["O", 0.4524, 0.7795, 0.6313], ["O", 0.474, 0.821, 0.9653], ["O", 0.2206, 0.4426, 0.798], ["Si", 0.8659, 0.4033, 0.9423], ["O", 0.7996, 0.2441, 0.6899], ["Si", 0.1999, 0.1827, 0.5383], ["Si", 0.0483, 0.364, 0.9022], ["Si", 0.9209, 0.1595, 0.699], ["Si", 0.722, 0.1197, 0.8], ["O", 0.5162, 0.6705, 0.7377], ["Si", 0.806, 0.7173, 0.689], ["Si", 0.3077, 0.0698, 0.9019], ["O", 0.9056, 0.4444, 0.6708], ["O", 0.4345, 0.1099, 0.7329], ["Si", 0.6296, 0.5253, 0.6412], ["O", 0.9012, 0.0482, 0.6675], ["O", 0.6752, 0.4953, 0.8276], ["O", 0.5468, 0.7984, 0.5517], ["O", 0.0682, 0.9311, 0.7154], ["N", 0.1174, 0.4819, 0.7146], ["O", 0.9136, 0.2765, 0.6138], ["O", 0.8129, 0.5227, 0.9654], ["Si", 0.6867, 0.6377, 0.8445], ["O", 0.6743, 0.7584, 0.481], ["O", 0.8599, 0.8823, 0.9985], ["Si", 0.9962, 0.7002, 0.7588], ["O", 0.912, 0.6577, 0.7195], ["O", 0.6218, 0.6425, 0.9896], ["O", 0.9573, 0.4622, 0.5628], ["O", 0.486, 0.9104, 0.4779], ["O", 0.1244, 0.1166, 0.9812], ["O", 0.1299, 0.9125, 0.7919], ["O", 0.6079, 0.354, 0.8881], ["O", 0.2998, 0.1686, 0.6638], ["Si", 0.0074, 0.7096, 0.5395], ["Si", 0.6122, 0.283, 0.5924], ["N", 0.8142, 0.7281, 0.8585], ["O", 0.1996, 0.1081, 0.7423], ["O", 0.529, 0.2256, 0.9545], ["O", 0.8737, 0.8118, 0.659], ["O", 0.1462, 0.045, 0.5371], ["O", 0.678, 0.736, 0.7991], ["O", 0.8968, 0.649, 0.5142], ["O", 0.182, 0.4251, 0.8995], ["Si", 0.0457, 0.3927, 0.6762], ["Si", 0.0214, 0.3542, 0.5892], ["N", 0.3075, 0.9281, 0.6898], ["Si", 0.0806, 0.0262, 0.7575], ["O", 0.7737, 0.9549, 0.6036], ["O", 0.0323, 0.2652, 0.8642], ["O", 0.7537, 0.9723, 0.8171], ["Si", 0.6031, 0.8693, 0.5094], ["O", 0.4157, 0.0115, 0.6161], ["O", 0.0125, 0.8532, 0.5257], ["O", 0.6968, 0.0375, 0.9725]]}, "structure_after_r2scan": {"lattice_angstrom": [[10.88, 0.0, 0.0], [0.0, 10.88, 0.0], [0.0, 0.0, 31.204]], "sites_fractional": [["Si", 0.9658, 0.9626, 0.4201], ["Si", 0.2803, 0.2611, 0.438], ["Si", 0.0214, 0.5109, 0.4322], ["Si", 0.2338, 0.7169, 0.4386], ["Si", 0.5195, 0.9993, 0.4359], ["Si", 0.6997, 0.2241, 0.435], ["Si", 0.4871, 0.4646, 0.4321], ["Si", 0.7628, 0.7727, 0.4349], ["Si", 0.1313, 0.3647, 0.3939], ["Si", 0.3749, 0.1091, 0.3957], ["Si", 0.136, 0.8661, 0.3933], ["Si", 0.3819, 0.622, 0.395], ["Si", 0.6229, 0.3658, 0.3863], ["Si", 0.8662, 0.1323, 0.3948], ["Si", 0.6297, 0.8742, 0.3888], ["Si", 0.8692, 0.6195, 0.3948], ["Si", 0.9996, 0.2486, 0.3498], ["Si", 0.2484, 0.9995, 0.3487], ["Si", 0.9956, 0.746, 0.3498], ["Si", 0.252, 0.4984, 0.3498], ["Si", 0.4911, 0.2395, 0.3479], ["Si", 0.7516, 0.0016, 0.3475], ["Si", 0.4998, 0.7486, 0.3488], ["Si", 0.7487, 0.4994, 0.3481], ["Si", 0.125, 0.125, 0.3051], ["Si", 0.375, 0.375, 0.3051], ["Si", 0.125, 0.625, 0.3051], ["Si", 0.375, 0.875, 0.3051], ["Si", 0.625, 0.125, 0.3051], ["Si", 0.875, 0.375, 0.3051], ["Si", 0.625, 0.625, 0.3051], ["Si", 0.875, 0.875, 0.3051], ["Si", 0.0, 0.0, 0.2615], ["Si", 0.25, 0.25, 0.2615], ["Si", 0.0, 0.5, 0.2615], ["Si", 0.25, 0.75, 0.2615], ["Si", 0.5, 0.0, 0.2615], ["Si", 0.75, 0.25, 0.2615], ["Si", 0.5, 0.5, 0.2615], ["Si", 0.75, 0.75, 0.2615], ["Si", 0.125, 0.375, 0.2179], ["Si", 0.375, 0.125, 0.2179], ["Si", 0.125, 0.875, 0.2179], ["Si", 0.375, 0.625, 0.2179], ["Si", 0.625, 0.375, 0.2179], ["Si", 0.875, 0.125, 0.2179], ["Si", 0.625, 0.875, 0.2179], ["Si", 0.875, 0.625, 0.2179], ["Si", 0.0, 0.25, 0.1743], ["Si", 0.25, 0.0, 0.1743], ["Si", 0.0, 0.75, 0.1743], ["Si", 0.25, 0.5, 0.1743], ["Si", 0.5, 0.25, 0.1743], ["Si", 0.75, 0.0, 0.1743], ["Si", 0.5, 0.75, 0.1743], ["Si", 0.75, 0.5, 0.1743], ["Si", 0.125, 0.125, 0.1307], ["Si", 0.375, 0.375, 0.1307], ["Si", 0.125, 0.625, 0.1307], ["Si", 0.375, 0.875, 0.1307], ["Si", 0.625, 0.125, 0.1307], ["Si", 0.875, 0.375, 0.1307], ["Si", 0.625, 0.625, 0.1307], ["Si", 0.875, 0.875, 0.1307], ["Si", 0.0043, 0.9988, 0.0852], ["Si", 0.2461, 0.2529, 0.0865], ["Si", 0.0045, 0.4972, 0.0875], ["Si", 0.2488, 0.75, 0.0862], ["Si", 0.4915, 0.0071, 0.0873], ["Si", 0.7495, 0.254, 0.0843], ["Si", 0.5025, 0.4982, 0.0881], ["Si", 0.753, 0.7492, 0.0905], ["Si", 0.1066, 0.3589, 0.043], ["Si", 0.3698, 0.129, 0.0392], ["Si", 0.1224, 0.8644, 0.0379], ["Si", 0.3758, 0.6218, 0.0458], ["Si", 0.6168, 0.376, 0.0396], ["Si", 0.8848, 0.1319, 0.0419], ["Si", 0.617, 0.8698, 0.052], ["Si", 0.8797, 0.6296, 0.0461], ["Si", 0.9908, 0.1684, 0.9757], ["Si", 0.2277, 0.0116, 0.9978], ["Si", 0.9624, 0.7703, 0.9936], ["Si", 0.2543, 0.4788, 0.01], ["Si", 0.4616, 0.2805, 0.9941], ["Si", 0.7606, 0.9766, 0.0148], ["Si", 0.524, 0.7304, 0.0066], ["Si", 0.7288, 0.5359, 0.0064], ["O", 0.214, 0.9839, 0.8692], ["Si", 0.3944, 0.1488, 0.6148], ["Si", 0.1132, 0.4482, 0.7667], ["Si", 0.274, 0.7069, 0.5344], ["O", 0.4649, 0.371, 0.8237], ["O", 0.033, 0.3266, 0.7773], ["O", 0.7004, 0.1212, 0.8966], ["Si", 0.1952, 0.6113, 0.693], ["Si", 0.6498, 0.3989, 0.506], ["O", 0.4396, 0.9784, 0.8967], ["O", 0.9306, 0.7931, 0.7805], ["O", 0.6913, 0.0829, 0.7473], ["O", 0.7315, 0.3015, 0.479], ["O", 0.114, 0.2718, 0.5526], ["Si", 0.4299, 0.6303, 0.8734], ["Si", 0.8371, 0.3308, 0.6457], ["Si", 0.4521, 0.9052, 0.65], ["O", 0.0743, 0.0923, 0.8099], ["O", 0.9185, 0.083, 0.9384], ["Si", 0.5049, 0.7029, 0.582], ["O", 0.0587, 0.2443, 0.6879], ["O", 0.2515, 0.2146, 0.4872], ["Si", 0.9995, 0.2252, 0.8136], ["N", 0.1622, 0.7298, 0.6575], ["N", 0.0522, 0.9266, 0.6054], ["N", 0.0013, 0.3087, 0.9498], ["Si", 0.2899, 0.4578, 0.9334], ["O", 0.3921, 0.6404, 0.5554], ["Si", 0.3239, 0.078, 0.7041], ["Si", 0.3805, 0.4675, 0.7987], ["O", 0.4346, 0.4619, 0.7504], ["Si", 0.9035, 0.8043, 0.8961], ["O", 0.5865, 0.5877, 0.5979], ["Si", 0.1941, 0.8406, 0.6947], ["O", 0.7951, 0.9007, 0.9062], ["Si", 0.4655, 0.5512, 0.7114], ["Si", 0.897, 0.4987, 0.5171], ["O", 0.7599, 0.2962, 0.9479], ["O", 0.0426, 0.5715, 0.7846], ["O", 0.1215, 0.6182, 0.4461], ["O", 0.3887, 0.599, 0.8239], ["O", 0.0171, 0.6927, 0.5888], ["O", 0.5482, 0.4903, 0.6755], ["N", 0.7082, 0.3828, 0.6222], ["Si", 0.6086, 0.3512, 0.8342], ["O", 0.9277, 0.445, 0.8947], ["O", 0.2128, 0.5538, 0.9645], ["Si", 0.1058, 0.9593, 0.8371], ["O", 0.9604, 0.442, 0.4746], ["N", 0.708, 0.9834, 0.5172], ["O", 0.1251, 0.404, 0.6255], ["Si", 0.9109, 0.9344, 0.6302], ["O", 0.9291, 0.0659, 0.5465], ["O", 0.1518, 0.6235, 0.5292], ["Si", 0.5709, 0.0137, 0.7277], ["N", 0.583, 0.1347, 0.4437], ["Si", 0.6217, 0.7684, 0.7502], ["O", 0.5789, 0.6545, 0.8711], ["O", 0.3997, 0.5179, 0.9046], ["Si", 0.3997, 0.8608, 0.9258], ["O", 0.9712, 0.7512, 0.9384], ["O", 0.3634, 0.7526, 0.892], ["Si", 0.0438, 0.9739, 0.5517], ["O", 0.7353, 0.7855, 0.7187], ["O", 0.5767, 0.3385, 0.5462], ["O", 0.7544, 0.4843, 0.5268], ["Si", 0.6456, 0.2423, 0.921], ["O", 0.2834, 0.9501, 0.9478], ["O", 0.9946, 0.883, 0.8607], ["O", 0.3409, 0.6011, 0.6899], ["O", 0.2964, 0.1939, 0.9078], ["O", 0.6399, 0.2172, 0.8126], ["O", 0.5597, 0.485, 0.4778], ["Si", 0.7804, 0.0405, 0.5571], ["O", 0.5699, 0.9521, 0.6796], ["O", 0.7474, 0.6108, 0.6603], ["O", 0.5533, 0.8954, 0.76], ["O", 0.8584, 0.1891, 0.8086], ["O", 0.3729, 0.3761, 0.4459], ["O", 0.7255, 0.1686, 0.5788], ["Si", 0.8195, 0.8209, 0.8138], ["O", 0.1623, 0.7148, 0.7346], ["N", 0.3489, 0.3811, 0.9773], ["O", 0.2902, 0.7592, 0.4859], ["O", 0.2369, 0.7998, 0.5745], ["Si", 0.7816, 0.0336, 0.9283], ["O", 0.9688, 0.0932, 0.7425], ["O", 0.325, 0.1874, 0.5717], ["O", 0.5162, 0.2314, 0.6188], ["Si", 0.121, 0.7848, 0.6077], ["O", 0.8809, 0.8665, 0.4454], ["O", 0.4688, 0.7723, 0.6283], ["O", 0.4788, 0.8062, 0.9633], ["O", 0.238, 0.4316, 0.7935], ["Si", 0.8702, 0.3942, 0.9406], ["O", 0.8184, 0.2368, 0.6866], ["Si", 0.218, 0.1792, 0.5355], ["Si", 0.0528, 0.3563, 0.9005], ["Si", 0.9405, 0.1534, 0.6957], ["Si", 0.7381, 0.1104, 0.7965], ["O", 0.5296, 0.667, 0.7346], ["Si", 0.825, 0.7114, 0.6856], ["Si", 0.3082, 0.0558, 0.9021], ["O", 0.9224, 0.4377, 0.668], ["O", 0.4531, 0.1035, 0.7292], ["Si", 0.6482, 0.5201, 0.6379], ["O", 0.9224, 0.0435, 0.6637], ["O", 0.6874, 0.4855, 0.8237], ["O", 0.5696, 0.7977, 0.5511], ["O", 0.087, 0.9238, 0.7126], ["N", 0.1352, 0.4749, 0.711], ["O", 0.9324, 0.2711, 0.6108], ["O", 0.8176, 0.5131, 0.9641], ["Si", 0.6979, 0.6271, 0.8421], ["O", 0.6858, 0.7545, 0.479], ["O", 0.857, 0.8753, 0.9946], ["Si", 0.0136, 0.6913, 0.7558], ["O", 0.9326, 0.6513, 0.7152], ["O", 0.6274, 0.6349, 0.9879], ["O", 0.9692, 0.4571, 0.5599], ["O", 0.499, 0.911, 0.4782], ["O", 0.1257, 0.1029, 0.9771], ["O", 0.1385, 0.9044, 0.7898], ["O", 0.6207, 0.3449, 0.8849], ["O", 0.318, 0.1615, 0.6607], ["Si", 0.0257, 0.7036, 0.5367], ["Si", 0.6309, 0.2764, 0.5893], ["N", 0.8251, 0.7171, 0.8565], ["O", 0.2184, 0.0993, 0.7397], ["O", 0.5297, 0.2234, 0.9514], ["O", 0.8917, 0.8077, 0.6561], ["O", 0.1667, 0.0405, 0.5353], ["O", 0.6921, 0.7281, 0.7967], ["O", 0.9125, 0.6462, 0.5121], ["O", 0.1866, 0.4175, 0.898], ["Si", 0.0629, 0.3867, 0.6727], ["Si", 0.0376, 0.3508, 0.5857], ["N", 0.3255, 0.9211, 0.6866], ["Si", 0.098, 0.0191, 0.7548], ["O", 0.7941, 0.9501, 0.5999], ["O", 0.041, 0.2632, 0.8603], ["O", 0.7716, 0.9633, 0.8127], ["Si", 0.6194, 0.8675, 0.5074], ["O", 0.4306, 0.0042, 0.6125], ["O", 0.0332, 0.8476, 0.5232], ["O", 0.696, 0.0288, 0.9704]]}, "definitions": "The barrier for holes is the channel's valence edge less the insulator's, and that for electrons is the insulator's conduction edge less the channel's. By our own rule, the glass's valence edge passes over one filled level for every 20 anions, which in oxides usually puts it 0.2 to 0.7 eV under the highest, and with nitrogen can put it further. Its conduction edge passes over up to as many empty levels that are spread over fewer than ten atoms.", "run_times": ["r²SCAN and HSE06 on the channel's crystal in our DFT code (8 atoms): 26 s on 16 vCPUs (Intel Xeon).", "melt, quench and vibrations of the glass with PET-MAD, 6 runs (119 atoms): 1,652 to 2,579 s each on 4 vCPUs (AMD EPYC).", "r²SCAN relaxation of the glass in our DFT code, 6 runs (119 atoms): 101 to 241 s each on 16 vCPUs (AMD EPYC, Intel Xeon).", "levels of the glass in our DFT code, once with HSE06 and twice with dielectric-dependent PBE0, 6 runs (119 atoms): 208 to 285 s each on 16 vCPUs (AMD EPYC).", "melt and quench of the insulator on the channel with PET-MAD, 10 runs (234 atoms): 752 to 1,175 s each on 16 vCPUs (AMD EPYC, Intel Xeon).", "r²SCAN relaxation of the stack in our DFT code, 10 runs (234 atoms): 81 to 253 s each on 16 vCPUs (AMD EPYC, Intel Xeon)."]}